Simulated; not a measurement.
{"formula": "BaSrPBr", "space_group": "R3m", "property": "band gap", "method": {"name": "HSE06, without phonons or spin–orbit coupling, but for the values that name the coupling", "program": "dft", "known_error": "In our tests on 150 semiconductors to which it gave 1 to 4 eV, HSE06 missed the measured gap by 0.3 eV on average, and was up to about 1 eV too narrow in ionic ones."}, "notes": ["Coordinates of k are in the reciprocal axes of the conventional cell."], "structure": {"cell": {"a": 4.555, "c": 22.714}, "sites": [["Ba", "3a", 0, 0, 0], ["Sr", "3a", 0, 0, 0.475], ["P", "3a", 0, 0, 0.7417], ["Br", "3a", 0, 0, 0.2324]], "relaxed_in": "r²SCAN+rVV10", "starting_structure": "a calculated one from the Open Quantum Materials Database"}, "values": {"band_gap_eV": 2.07, "gap_type": "indirect, but nearly direct", "valence_top_at": "Γ", "conduction_bottom_at": "zone-boundary point k = (0, 0.5, 1)", "least_direct_gap_eV": 2.1, "least_direct_gap_at": "zone-boundary point k = (0, 0.5, 1)", "band_gap_with_spin_orbit_eV": 2.04}, "ground_state": {"method": "r²SCAN+rVV10", "program": "dft", "energy_above_hull_meV_per_atom": 7, "band_gap_eV": 1.61, "magnetic_order": "none"}, "notes_on_the_results": {"notes": ["The gap with spin–orbit coupling is HSE06's, less the 0.03 eV that the coupling takes from the gap in r²SCAN on this structure."]}, "run_times": {"this_property": ["HSE06 single point with band energies (4 atoms, 64 k-points, bands at 4 k-points): 12 s on 16 vCPUs (Intel Xeon).", "r²SCAN single point, 2 runs (4 atoms): 8 s (64 k-points) and 10 s (256 k-points) on 4 vCPUs (Intel Xeon).", "r²SCAN single point with band energies, 2 runs (4 atoms, 64 k-points): 8 s (bands at 20 k-points) and 10 s (bands at 50 k-points) on 4 vCPUs (Intel Xeon).", "r²SCAN+SOC single point with band energies (4 atoms, 64 k-points, with a search for the band edges over many further k-points): 16 s on 16 vCPUs (Intel Xeon).", "Together these used 9.9 vCPU-minutes.", "Of these, the runs added for a study of the band edges with spin–orbit coupling (methods run: r²SCAN, r²SCAN+SOC) used 6.7 vCPU-minutes.", "A calculation may also rest on runs that weren't added for it."]}}